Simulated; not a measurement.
{"formula": "PbCo2(HPO3)3", "space_group": "Cm", "property": "surface energy and band edges", "of": {"face": "(1 0 0)", "terminations": ["O (out of CoO), with P at 1.53 Å, O at 1.89 Å, HO2 at 2.06 Å, Pb at 2.19 Å and H at 2.62 Å beneath it as cut", "O, with P at 1.53 Å, HO2 at 2.06 Å, Co (out of CoO) at 2.34 Å and 2 O at 2.69 Å beneath it as cut"]}, "method": {"name": "r²SCAN+U (U = 2.3 eV on Co) on a slab", "program": "dft"}, "notes": ["The cut isn't flat, but goes round some atoms.", "The slab's two sides differ, so its energy and stress are their means, and any pair of numbers is in the order of the terminations.", "With a U, the d or f electrons at a face may have several states, and no other was sought.", "The slab is bare and stoichiometric. A learned potential (PET-OMat) chose its cut.", "The values leave out spin–orbit coupling.", "The remaining notes are on the crystal's structure and ground state.", "In our tests on oxides, the gap in r²SCAN with a U missed measured ones by 0.5 eV on average, and was about as often too wide as too narrow.", "r²SCAN+U can choose the wrong magnetic order, or give one to a crystal that really has none.", "With a U, an order of the d orbitals can distort a crystal far more than it really does."], "caution": "Some of these results are doubtful; see the notes after them.", "values": {"mean_surface_energy_J_per_m2": null, "ionisation_energy_eV": null, "electron_affinity_eV": null}, "structure": {"cell": {"a": 9.234, "b": 5.329, "c": 9.027, "beta": 110.12}, "sites": [["Pb", "2a", 0, 0, 0], ["Co", "2a", 0.1275, 0, 0.3847], ["Co", "2a", 0.2406, 0, 0.7239], ["H", "2a", 0.4787, 0, 0.436], ["H", "2a", 0.5508, 0, 0.6505], ["H", "2a", 0.7778, 0, 0.3373], ["P", "2a", 0.4241, 0, 0.2713], ["P", "2a", 0.6064, 0, 0.8148], ["P", "2a", 0.8325, 0, 0.5021], ["O", "2a", 0.0087, 0, 0.5531], ["O", "2a", 0.2484, 0, 0.2227], ["O", "2a", 0.4686, 0, 0.8719], ["O", "4b", 0.205, 0.2645, 0.8712], ["O", "4b", 0.2681, 0.2604, 0.5511], ["O", "4b", 0.4892, 0.2399, 0.2245]], "relaxed_in": "r²SCAN+U (U = 2.3 eV on Co)", "starting_structure": "a measured one from the Crystallography Open Database", "slab": {"atoms": 180, "thickness_A": 21.7, "surface_cell": {"a": 9.01, "b": 10.66, "gamma": 89.9}}}, "ground_state": {"method": "r²SCAN+U", "program": "dft", "energy_above_hull_meV_per_atom": 14, "magnetic_order": "antiferromagnetic"}, "notes_on_the_results": {"notes": ["As cut, the slab has an electric field inside, from a polar cut or from charge that passes between its sides, and it wasn't relaxed. Another termination of this face needn't have one. Such a field tilts a slab's levels, and makes its energy depend on its thickness. So its figures are unreliable, and none is given as a value.", "The cut breaks 8.3 Co–O (2.04 to 2.17 Å) and 2.1 Pb–O (2.49 Å) bonds per nm², besides 4.2 Pb–O (2.88 to 2.90 Å) contacts, for the two new faces together.", "The remaining notes are on the crystal's structure and ground state.", "The crystal's structure is within 0.1 Å of space group R3m.", "The crystal's relaxation began in space group R3m with 18 atoms in the primitive cell, and didn't keep that symmetry.", "The lowest calculated mixture of competing phases rests on the fitted energy of Co, with which that metal's compounds are usually off by 0.1 eV for each of its atoms, and seldom by over 0.3. Alloys and other metal-rich compounds of Co are left out in r²SCAN+U, and one of them might lower the mixture."], "on_the_method": {"known_error": "None applies, since it gives no value."}}, "run_times": {"this_property": ["The learned potential PET-OMat, first guess at the structure, which DFT may not use (36 atoms): 18 s on 4 vCPUs (AMD EPYC).", "The learned potential PET-OMat, screening and relaxations of candidate slabs, 10 runs: from 8 s (at most 96 atoms) to 19 min (at most 200 atoms, 9 faces) on 16 vCPUs, summing to 49 min.", "r²SCAN+U single point, 25 runs (spin-polarised): from 22 s (36 atoms, 60 k-points) to 22 min (108 atoms, 55 k-points, cell with vacuum) on 16 vCPUs (AMD EPYC), summing to 2.6 h.", "r²SCAN+U single point, 2 runs (180 atoms, 33 k-points, spin-polarised, cell with vacuum): 27 min each on 32 vCPUs (AMD EPYC).", "r²SCAN+U relaxation in a fixed cell, 5 runs (spin-polarised): from 61 s (36 atoms, 28 k-points, 7 steps) to 21 min (144 atoms, 2 k-points, cell with vacuum, 27 steps) on 16 vCPUs (AMD EPYC), summing to 55 min.", "r²SCAN+U single point with band energies, 2 runs (spin-polarised): 12 s (36 atoms, 16 k-points, bands at 1 k-point) and 10 min (180 atoms, 4 k-points, bands at 14 k-points, cell with vacuum) on 16 vCPUs (AMD EPYC).", "r²SCAN+U single point with band energies (36 atoms, 12 k-points, bands at 1 k-point, spin-polarised): 21 s on 4 vCPUs (AMD EPYC).", "HSE06 single point with band energies (36 atoms, 12 k-points, bands at 1 k-point, spin-polarised): 78 s on 16 vCPUs (AMD EPYC).", "HSE06 single point, with its SCF unconverged (108 atoms, 3 k-points, spin-polarised, cell with vacuum): 20 min on 32 vCPUs (AMD EPYC).", "HSE06 single point (108 atoms, 3 k-points, spin-polarised, cell with vacuum): 3.1 h on 32 vCPUs (AMD EPYC).", "Together these used 212 vCPU-hours.", "These runs were for 8 cuts of its faces together."]}}